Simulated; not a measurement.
{"formula": "Ru2TiSn", "space_group": "Fm-3m", "property": "dielectric response", "method": {"name": "r²SCAN perturbation theory, at 0 K", "program": "dft", "known_error": "In our tests against measurements, in r²SCAN, electronic permittivities were typically 5% off (81 crystals)."}, "notes": ["The remaining notes are on the crystal's structure and ground state.", "The ground state's two gaps alone don't show whether spin–orbit coupling has inverted the bands.", "In an intermetallic compound, boride, carbide or silicide of a transition metal, the gap in r²SCAN can be too wide as well as too narrow."], "caution": "Some of these results are doubtful; see the notes after them.", "structure": {"cell": {"a": 6.252}, "sites": [["Ru", "8c", 0.25, 0.25, 0.25], ["Ti", "4a", 0, 0, 0], ["Sn", "4b", 0.5, 0.5, 0.5]], "relaxed_in": "r²SCAN", "starting_structure": "a calculated one from the Materials Cloud three-dimensional crystals database, as copied in the data set Massive Atomic Diversity"}, "values": {"static_permittivity": null, "electronic_permittivity": null, "ionic_permittivity": null, "refractive_index": null, "principal_refractive_indices": null, "birefringence": null, "reflectance_below_the_gap": null, "electronic_polarisability_Å3_per_formula_unit": null, "static_permittivity_tensor": null, "electronic_permittivity_tensor": null, "born_charges_e": null, "infrared_active_frequencies_cm-1": null, "permittivity_that_each_adds": null, "other_optical_frequencies_cm-1": null, "highest_polar_longitudinal_frequency_cm-1": null}, "ground_state": {"method": "r²SCAN", "program": "dft", "energy_above_hull_meV_per_atom": 0, "magnetic_order": "none"}, "notes_on_the_results": {"notes": ["The k-mesh may be coarse for the vibrations. It wasn't refined further, since a small error in their forces would change the static permittivity by under 4%.", "The numbers that follow are only as calculated, and are too unsure to count as results. In r²SCAN the least direct gap is only 0.23 eV, which is too small for us to rely on the response to a field.", "Electronic permittivity ε∞, with the ions held: 33.77. Well below the gap and above the vibrations, the mean gives a refractive index of 5.812. The least direct gap is only 0.23 eV in r²SCAN, whose gaps are usually too narrow, so the electronic permittivity and the figures that follow from it may be too large. In our tests r²SCAN's ε∞ was 7% above measurement in GaAs, but 29% in Cu₂O, whose band edge has d states.", "Born charges in e, as means over directions: Ru −5.21, Ti +6.06, Sn +4.36.", "Static permittivity, with the ions free and the cell held: 59.1. Of the 25.3 that the ions add to the mean permittivity, 13.6 comes from the vibration at 213 cm⁻¹ (kinetic energy 58% Sn and 41% Ru) and 11.7 from that at 220 cm⁻¹ (86% Ti and 10% Sn). The polar vibrations' mean frequency, weighted by what each adds and taken over inverse squares, is 216 cm⁻¹.", "Optical vibrations at Γ, without the longitudinal shift, in cm⁻¹: 213* (×3), 220* (×3), 232 (×3). Those marked * are infrared-active. The lowest optical vibration's kinetic energy is 58% Sn and 41% Ru, and the highest one's 100% Ru. With the field that a long polar wave brings, the highest frequency in any direction is 286 cm⁻¹, and that vibration's kinetic energy is 56% Ti and 35% Ru.", "Spin–orbit coupling may invert the bands, and these values, which leave it out, could then be far off."]}, "run_times": {"this_property": ["r²SCAN DFPT Γ-point phonons, permittivity and Born charges with their ground state (4 atoms, 9×9×9 k-mesh, 22×22×22 k-mesh for the density and further k-points of its own for the field's response): 30 s on 4 vCPUs (AMD EPYC 9R45)."]}}